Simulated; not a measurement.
{"formula": "KNiPuBr6", "space_group": "P-31c", "property": "magnetic ground state among collinear orders", "method": {"name": "r²SCAN+U (U = 2.4 eV on Ni and 1 eV on Pu)", "program": "dft", "known_error": "On oxides and halides with a U in our tests, it told rightly whether a magnet has a net moment or is an antiferromagnet in 158 of 184, missed measured ordered moments by 0.3 μB on average, and gave an order to 10 of 11 that really have none."}, "notes": ["The moments are spins alone, and a site's is that within a sphere whose radius is about 0.4 of its atom's shortest bond.", "The values with spin–orbit coupling rest on a further run, with no atom moved and the spins started along c. All the others leave it out. A small change in an actinide's spin doesn't show that the coupling matters little.", "The moments on plutonium are the spins alone, without the orbital moment, which opposes the spin and is usually as large or larger. The real moments on plutonium, and their order, may be quite different, or they may vanish. With five 5f electrons plutonium's real moment is about 1 μB at most, and with six it is zero, so a larger spin here doesn't mean a larger real moment.", "In our tests on five chlorides and bromides, the gap in r²SCAN with a U was up to 1.5 eV too narrow.", "With spin–orbit coupling a gap in r²SCAN+U is usually too narrow, so it needn't be nearer the real one than the gap without."], "caution": "Some of these results are doubtful; see the notes after them.", "values": {"magnetic_order": "antiferromagnetic", "kind_of_order_is_decided_in_this_method": false, "net_moment_μB_per_formula_unit": 0.0, "site_moments_μB": {"Ni": [1.66, -1.66], "Pu": [4.81, -4.81], "Br": [0.06, -0.06]}, "with_spin_orbit": {"sizes_of_spin_moments_μB": {"Ni": 1.65, "Pu": 4.65}}, "without_it_on_the_same_k_points": {"sizes_of_spin_moments_μB": {"Ni": 1.66, "Pu": 4.81}}, "list_of_orders": [{"order": "the ground state's order (spins opposed in all of the Ni–Pu pairs at 4.11 Å and none at 7.07 Å)", "energy_meV_per_magnetic_atom": -6.3}, {"order": "spins opposed in all of the Ni–Pu pairs at 4.11 Å and half at 7.07 Å", "energy_meV_per_magnetic_atom": -6.3}, {"order": "Ni opposed to Pu (spins opposed in all of the Ni–Pu pairs at 4.11 Å and all at 7.07 Å)", "energy_meV_per_magnetic_atom": -6.3}, {"order": "spins opposed in 2/3 of the Ni–Pu pairs at 4.11 Å and all at 7.07 Å", "energy_meV_per_magnetic_atom": -3.2}, {"order": "parallel spins", "energy_meV_per_magnetic_atom": 0}]}, "structure": {"cell": {"a": 7.121, "c": 14.15}, "sites": [["K", "2b", 0, 0, 0], ["Ni", "2c", "1/3", "2/3", 0.25], ["Pu", "2d", "2/3", "1/3", 0.25], ["Br", "12i", 0.0315, 0.3805, 0.1419]], "relaxed_in": "r²SCAN+U (U = 2.4 eV on Ni and 1 eV on Pu)", "starting_structure": "a calculated one from the Alexandria database"}, "ground_state": {"method": "r²SCAN+U", "program": "dft", "energy_above_hull_meV_per_atom": 44}, "notes_on_the_results": {"notes": ["By their coarse meshes of k-points, the list's energies can be several meV off.", "The magnetic order is undecided, since the lowest states are too close to rank with confidence. One of them has a net moment of 3.0 μB per formula unit, and the values are for another. Spins are opposed in all of the Ni–Pu pairs at 4.11 Å. The spins form alternating (100) layers, 2.1 to 4.1 Å apart.", "This is the lowest state found from 13 collinear starts. The list's distances and energies, per Ni or Pu atom, are from rougher runs with fewer k-points, on the structure relaxed from parallel spins. With the two compared states relaxed and with the full k-points, this state lies 6.4 meV per Ni or Pu atom below parallel spins. The list leaves out further states, from −3.1 up.", "An order of the f orbitals shifts atoms by up to 0.01 Å, which is averaged out in the structure that is given.", "The electrons with a U may settle in several states, and this is the lowest that a search found in this cell. The orbitals with a U have less symmetry than the starting structure, and the atoms were free to follow. A run that starts from free atoms' orbitals, with high parallel spins, ends instead in a metal. That lies 53 meV per atom above the lowest state that a search of the orbitals finds, with both on a starting guess that a learned potential had relaxed and DFT hadn't."]}}